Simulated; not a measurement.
{"formula": "SrMgPd2Si2", "space_group": "P-3m1", "property": "band gap", "method": {"name": "HSE06, without phonons or spin–orbit coupling", "program": "dft", "known_error": "In our tests HSE06 closed several narrow gaps, of up to 0.3 eV, and an optical one of 0.75 eV. A zero can also be false where the real crystal has a lower symmetry."}, "values": {"band_gap_eV": 0.0}, "structure": {"cell": {"a": 4.288, "c": 7.312}, "sites": [["Sr", "1a", 0, 0, 0], ["Mg", "1b", 0, 0, 0.5], ["Pd", "2d", "1/3", "2/3", 0.3404], ["Si", "2d", "1/3", "2/3", 0.6962]], "relaxed_in": "r²SCAN", "starting_structure": "a calculated one from the Alexandria database"}, "ground_state": {"method": "r²SCAN", "program": "dft", "energy_above_hull_meV_per_atom": 14, "band_gap_eV": 0.0, "magnetic_order": "none"}, "run_times": {"this_property": ["HSE06 single point with band energies (6 atoms, 196 k-points, bands at 3 k-points): 37 s on 16 vCPUs (AMD EPYC)."]}}